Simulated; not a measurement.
{"formula": "Na2VO2(PO4)", "space_group": "P2_1/c", "property": "elastic stiffness", "method": {"name": "r²SCAN, from the stresses under strains of about 1% with the atoms relaxed, at 0 K", "program": "dft", "known_error": "In our tests of r²SCAN on semiconductors and insulators without moments, the bulk modulus was typically 6% from the measured one (167 crystals), and the shear modulus 4%, mostly too high (57)."}, "notes": ["The constants are the independent ones, in Voigt's notation, with x along a and y in the plane of a and b.", "The first three moduli are a polycrystal's, as Hill's means of Reuss's and Voigt's bounds, and they give the sound speeds and the Debye temperature. The hydrostatic bulk modulus is a single crystal's, in the limit of zero pressure. The minimum conductivity is Cahill's estimate of what vibrations alone would carry in the same solid fully disordered, at high temperature, and isn't the crystal's.", "An elastically stable crystal can still have unstable vibrations.", "The remaining notes are on the crystal's structure and ground state.", "In a chromate or an alkali metal's vanadate, the gap in r²SCAN can be too wide, as four were by 15 to 23% in our tests."], "structure": {"cell": {"a": 6.15, "b": 12.471, "c": 8.052, "beta": 119.2}, "sites": [["Na", "4e", 0.1032, 0.1429, 0.4214], ["Na", "4e", 0.258, 0.0762, 0.0683], ["V", "4e", 0.4131, 0.7176, 0.6227], ["P", "4e", 0.2159, 0.6116, 0.8051], ["O", "4e", 0.0793, 0.5067, 0.7443], ["O", "4e", 0.0983, 0.6961, 0.6429], ["O", "4e", 0.2291, 0.6543, 0.9899], ["O", "4e", 0.3129, 0.2259, 0.2619], ["O", "4e", 0.4062, 0.6448, 0.453], ["O", "4e", 0.4815, 0.608, 0.8231]], "relaxed_in": "r²SCAN", "starting_structure": "a measured one from the Crystallography Open Database"}, "values": {"bulk_modulus_GPa": 28.5, "shear_modulus_GPa": 14.9, "young_modulus_GPa": 38.0, "poisson_ratio": 0.28, "elastically_stable": true, "elastic_constants_GPa": {"C11": 61.0, "C12": 27.4, "C13": 17.4, "C22": 51.0, "C23": 19.3, "C33": 32.3, "C44": 16.4, "C55": 16.9, "C66": 18.0, "C15": -8.7, "C25": 1.3, "C35": -1.2, "C46": -1.0}, "density_g_per_cm3": 2.76, "hydrostatic_bulk_modulus_GPa": 26.8, "bulk_modulus_bounds_GPa": [26.8, 30.3], "shear_modulus_bounds_GPa": [14.1, 15.6], "universal_anisotropy_index": 0.66, "bulk_over_shear_modulus": 1.92, "young_moduli_along_x_y_z_GPa": [39.5, 32.5, 23.9], "linear_compressibilities_along_x_y_z_per_TPa": [7.5, 6.71, 23.1], "longitudinal_sound_speed_km_per_s": 4.19, "transverse_sound_speed_km_per_s": 2.32, "mean_sound_speed_km_per_s": 2.59, "debye_temperature_K": 323, "minimum_lattice_thermal_conductivity_W_per_m_K": 0.87}, "ground_state": {"method": "r²SCAN", "program": "dft", "energy_above_hull_meV_per_atom": 0, "magnetic_order": "none"}, "run_times": {"this_property": ["r²SCAN relaxation in a fixed cell for the elastic constants, 9 runs (40 atoms, 40 k-points): from 26 s (4 steps) to 67 s (8 steps) on 16 vCPUs (AMD EPYC), summing to 7.1 min."]}}